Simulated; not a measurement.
{"formula": "FeRhPd2Pt2", "space_group": "Pmc2_1", "property": "a calculation that gave no result", "of": {"calculation": "magnetocrystalline anisotropy", "settings": {"functional": "r2SCAN", "self-consistent": false}}, "method": {"name": "magnetocrystalline anisotropy, for the crystal as relaxed in r²SCAN", "program": "dft"}, "notes": ["The remaining notes are on the crystal's structure and ground state.", "r²SCAN puts the magnetic metals Cr, Fe and Co too low in energy beside many of their compounds, so one that has been made can seem unstable, most of all where that element is among its competing phases.", "r²SCAN can give a metal moments that are too large, or that the real one lacks, and can choose the wrong order."], "structure": {"cell": {"a": 3.842, "b": 8.26, "c": 5.475}, "sites": [["Fe", "2a", 0, 0.1643, 0], ["Rh", "2b", 0.5, -0.0001, 0.2489], ["Pd", "2a", 0, 0.495, 0.9997], ["Pd", "2b", 0.5, 0.3279, 0.7513], ["Pt", "2a", 0, 0.1571, 0.4994], ["Pt", "2b", 0.5, 0.3249, 0.245]], "relaxed_in": "r²SCAN", "starting_structure": "a calculated one from the Alexandria database"}, "ground_state": {"method": "r²SCAN", "program": "dft", "energy_above_hull_meV_per_atom": 11, "magnetic_order": "ferromagnetic"}, "notes_on_the_results": {"notes": ["The anisotropy is not settled, since spin–orbit coupling cants the spins or mixes the levels too strongly for second variation to hold. Second variation gives K = 24.69 MJ/m³, which isn't given as a value. Spin–orbit coupling is added to the collinear state by second variation. In r²SCAN the spin moments within atomic spheres are Fe 3.51, Rh 0.59, Pd1 0.20, Pd2 0.28, Pt1 0.29, Pt2 0.30 μB. The net spin moment gives μ₀M = 0.67 T. The magnetic atoms are taken to be those of Fe. The finest k-mesh has 2,048 points, with 103 empty bands and a smearing of 0.1 eV."]}, "run_times": {"this_calculation": ["r²SCAN single point with force-theorem magnetic anisotropy, 2 runs (12 atoms, 256 k-points, spin-polarised): 3.1 min and 5.7 min (2,048-point k-mesh for the non-self-consistent bands) on 16 vCPUs.", "pymatgen, Ewald sums of magnetic dipoles: 1 s on 4 vCPUs (AMD EPYC).", "Together these used 2.3 vCPU-hours."]}}